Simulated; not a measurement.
{"material": "amorphous Sc₀.₆Nd₀.₄O₁.₅ on 4H-SiC", "family": "amorphous insulators on GaN and silicon carbide", "design": {"channel": "4H-SiC", "host": "Sc", "guest": "Nd", "share": 0.4, "nitrogen": 0}, "what": "one periodic stack of amorphous Sc₀.₆Nd₀.₄O₁.₅ and 4H-SiC(0001), with two interfaces", "formula": "Nd15Sc23C120H24O69Si120", "method": "Quenched from the melt with the learned potential PET-MAD, and partly relaxed in r²SCAN (our DFT code) with the channel's inner planes held. The barriers use this stack's line-up, HSE06 edges for the channel, and dielectric-dependent PBE0 edges for the vibrating glass. The channel is two mirrored halves, whose backs are capped with hydrogen and face each other across a gap.", "check_against_measurements": {"summary": "Barriers for holes were compared with 18 photoemission values from three groups, mostly of simple oxides on GaN. A change of insulator within one group's values was 0.63 eV off, against 1.03 eV for predicting no change, but among the metal oxides alone it was hardly better than predicting no change. Barriers for electrons failed the same check (1.6 eV off, no better than no change), and oxynitrides, the interface's own dipole and the other properties are unchecked.", "properties": {"barrier for holes": {"bar": "missed, with an error in a change of 0.63 eV, where 0.5 was allowed and predicting no change gives 1.03", "least_change_taken_as_resolved": "0.65 eV"}}, "failed": {"barrier for electrons": "an error in a change of 1.63 eV, against a bar of 0.50 and 1.60 for predicting no change"}}, "known_limit": "Against 12 measured cases on GaN and SiC, ten of this method's conduction edges were within about 0.8 eV, as often high as low. MgO's was about 3 eV too low, and that of an oxide of Al and Ti 1.5 eV too high. So a change in the barrier for electrons between insulators was no better than predicting none. Where our DFT code holds a lanthanide's 4f shell in the core, it uses pslibrary's PAW files with an added f projector. That projector was set by agreement with VASP, so a repeat in VASP isn't wholly independent.", "caveats": ["The learned potential treated Nd as La. DFT has Nd with its 4f shell in the core, so the edges leave out any 4f levels.", "By our own rule, a cell is partly crystallised if its cations' strongest Bragg peak is over half a perfect crystal's. Glassy ones have 0.15 to 0.4 of it, and some lie between.", "The hybrid's gaps of these glasses can miss those of real films by about 2 eV either way. Silica's is 9.9 eV against a measured 8.9 (Afanas'ev and Stesmans, 2000), and MgO's barriers on GaN are 2.3 eV for holes and 0.1 for electrons, against a measured 1.2 and 2.8 (Supardan and colleagues, 2019)."], "quench_ps": 13.8, "partly_crystallised": false, "strongest_bragg_peak_of_the_cations": 0.247, "barriers_ev": {"electrons": 0.119, "holes": 2.281}, "r2scan_gap_at_one_k_point_ev": 2.294, "largest_force_left_ev_angstrom": 0.353, "structure_from_learned_potential": {"lattice_angstrom": [[9.228, 5.328, 0.0], [-9.228, 5.328, 0.0], [0.0, 0.0, 45.794]], "sites_fractional": [["Si", 0.0046, 0.5005, 0.5986], ["Si", 0.1637, 0.8304, 0.5973], ["Si", 0.0001, 0.9981, 0.5989], ["Si", 0.1682, 0.3321, 0.5983], ["Si", 0.3365, 0.6676, 0.5986], ["Si", 0.3324, 0.1632, 0.6], ["Si", 0.5018, 0.5009, 0.5984], ["Si", 0.6681, 0.8353, 0.598], ["Si", 0.4988, 0.9986, 0.5981], ["Si", 0.6635, 0.3342, 0.5997], ["Si", 0.8344, 0.6668, 0.6001], ["Si", 0.8335, 0.1684, 0.5976], ["C", 0.1691, 0.6657, 0.5845], ["C", 0.333, 0.9994, 0.5849], ["C", 0.1673, 0.1648, 0.5856], ["C", 0.3342, 0.4995, 0.585], ["C", 0.5011, 0.8336, 0.5844], ["C", 0.4978, 0.3319, 0.5853], ["C", 0.6683, 0.6676, 0.5852], ["C", 0.8347, 0.0016, 0.5849], ["C", 0.6661, 0.1681, 0.5854], ["C", 0.8344, 0.4994, 0.5862], ["C", 0.9976, 0.8323, 0.5845], ["C", 0.0015, 0.3327, 0.5846], ["Si", 0.1671, 0.6663, 0.5434], ["Si", 0.3333, 0.0003, 0.5436], ["Si", 0.1669, 0.1662, 0.5438], ["Si", 0.3334, 0.4999, 0.5435], ["Si", 0.4999, 0.8332, 0.5433], ["Si", 0.4994, 0.3329, 0.5438], ["Si", 0.6671, 0.6668, 0.5437], ["Si", 0.8337, 0.0002, 0.5434], ["Si", 0.6665, 0.1672, 0.5436], ["Si", 0.8334, 0.5001, 0.5442], ["Si", 0.9991, 0.833, 0.5435], ["Si", 0.0003, 0.3332, 0.5433], ["C", 0.1667, 0.5, 0.5298], ["C", 0.3333, 0.8333, 0.5298], ["C", 0.1667, 1.0, 0.5298], ["C", 0.3333, 0.3333, 0.5298], ["C", 0.5, 0.6667, 0.5298], ["C", 0.5, 0.1667, 0.5298], ["C", 0.6667, 0.5, 0.5298], ["C", 0.8333, 0.8333, 0.5298], ["C", 0.6667, 1.0, 0.5298], ["C", 0.8333, 0.3333, 0.5298], ["C", 0.0, 0.6667, 0.5298], ["C", 0.0, 0.1667, 0.5298], ["Si", 0.1667, 0.5, 0.4885], ["Si", 0.3333, 0.8333, 0.4885], ["Si", 0.1667, 1.0, 0.4885], ["Si", 0.3333, 0.3333, 0.4885], ["Si", 0.5, 0.6667, 0.4885], ["Si", 0.5, 0.1667, 0.4885], ["Si", 0.6667, 0.5, 0.4885], ["Si", 0.8333, 0.8333, 0.4885], ["Si", 0.6667, 1.0, 0.4885], ["Si", 0.8333, 0.3333, 0.4885], ["Si", 0.0, 0.6667, 0.4885], ["Si", 0.0, 0.1667, 0.4885], ["C", 0.1667, 0.6667, 0.4747], ["C", 0.3333, 0.0, 0.4747], ["C", 0.1667, 0.1667, 0.4747], ["C", 0.3333, 0.5, 0.4747], ["C", 0.5, 0.8333, 0.4747], ["C", 0.5, 0.3333, 0.4747], ["C", 0.6667, 0.6667, 0.4747], ["C", 0.8333, 0.0, 0.4747], ["C", 0.6667, 0.1667, 0.4747], ["C", 0.8333, 0.5, 0.4747], ["C", 0.0, 0.8333, 0.4747], ["C", 0.0, 0.3333, 0.4747], ["Si", 0.1667, 0.6667, 0.4335], ["Si", 0.3333, 0.0, 0.4335], ["Si", 0.1667, 0.1667, 0.4335], ["Si", 0.3333, 0.5, 0.4335], ["Si", 0.5, 0.8333, 0.4335], ["Si", 0.5, 0.3333, 0.4335], ["Si", 0.6667, 0.6667, 0.4335], ["Si", 0.8333, 0.0, 0.4335], ["Si", 0.6667, 0.1667, 0.4335], ["Si", 0.8333, 0.5, 0.4335], ["Si", 0.0, 0.8333, 0.4335], ["Si", 0.0, 0.3333, 0.4335], ["C", 1.0, 0.5, 0.4199], ["C", 0.1667, 0.8333, 0.4199], ["C", 0.0, 0.0, 0.4199], ["C", 0.1667, 0.3333, 0.4199], ["C", 0.3333, 0.6667, 0.4199], ["C", 0.3333, 0.1667, 0.4199], ["C", 0.5, 0.5, 0.4199], ["C", 0.6667, 0.8333, 0.4199], ["C", 0.5, 1.0, 0.4199], ["C", 0.6667, 0.3333, 0.4199], ["C", 0.8333, 0.6667, 0.4199], ["C", 0.8333, 0.1667, 0.4199], ["Si", 1.0, 0.5, 0.3785], ["Si", 0.1667, 0.8333, 0.3785], ["Si", 0.0, 0.0, 0.3785], ["Si", 0.1667, 0.3333, 0.3785], ["Si", 0.3333, 0.6667, 0.3785], ["Si", 0.3333, 0.1667, 0.3785], ["Si", 0.5, 0.5, 0.3785], ["Si", 0.6667, 0.8333, 0.3785], ["Si", 0.5, 1.0, 0.3785], ["Si", 0.6667, 0.3333, 0.3785], ["Si", 0.8333, 0.6667, 0.3785], ["Si", 0.8333, 0.1667, 0.3785], ["C", 0.1667, 0.6667, 0.3647], ["C", 0.3333, 0.0, 0.3647], ["C", 0.1667, 0.1667, 0.3647], ["C", 0.3333, 0.5, 0.3647], ["C", 0.5, 0.8333, 0.3647], ["C", 0.5, 0.3333, 0.3647], ["C", 0.6667, 0.6667, 0.3647], ["C", 0.8333, 0.0, 0.3647], ["C", 0.6667, 0.1667, 0.3647], ["C", 0.8333, 0.5, 0.3647], ["C", 0.0, 0.8333, 0.3647], ["C", 0.0, 0.3333, 0.3647], ["H", 0.1667, 0.6667, 0.3414], ["H", 0.3333, 0.0, 0.3414], ["H", 0.1667, 0.1667, 0.3414], ["H", 0.3333, 0.5, 0.3414], ["H", 0.5, 0.8333, 0.3414], ["H", 0.5, 0.3333, 0.3414], ["H", 0.6667, 0.6667, 0.3414], ["H", 0.8333, 0.0, 0.3414], ["H", 0.6667, 0.1667, 0.3414], ["H", 0.8333, 0.5, 0.3414], ["H", 0.0, 0.8333, 0.3414], ["H", 0.0, 0.3333, 0.3414], ["Si", 0.9984, 0.5017, 0.9998], ["Si", 0.1635, 0.8338, 0.999], ["Si", 0.9994, 0.0006, 0.9998], ["Si", 0.1623, 0.3308, 0.0001], ["Si", 0.3309, 0.6708, 0.0003], ["Si", 0.3289, 0.1659, 0.0006], ["Si", 0.4958, 0.5031, 0.9979], ["Si", 0.6638, 0.8343, 0.9994], ["Si", 0.498, 0.9998, 0.0004], ["Si", 0.6661, 0.3361, 0.0002], ["Si", 0.8306, 0.667, 0.9998], ["Si", 0.8288, 0.1667, 0.9998], ["C", 0.1631, 0.6681, 0.0136], ["C", 0.3307, 0.9991, 0.0135], ["C", 0.1643, 0.1664, 0.0143], ["C", 0.3296, 0.5005, 0.0131], ["C", 0.4994, 0.8352, 0.014], ["C", 0.4978, 0.3355, 0.0126], ["C", 0.6641, 0.6673, 0.0129], ["C", 0.8319, 0.0011, 0.013], ["C", 0.6642, 0.1679, 0.0138], ["C", 0.8319, 0.5013, 0.0136], ["C", 0.9976, 0.8334, 0.0134], ["C", 0.9962, 0.3334, 0.0133], ["Si", 0.1659, 0.667, 0.0549], ["Si", 0.3327, 0.9994, 0.0549], ["Si", 0.1663, 0.1666, 0.0552], ["Si", 0.3329, 0.5, 0.0545], ["Si", 0.5001, 0.8336, 0.0551], ["Si", 0.4997, 0.3341, 0.0545], ["Si", 0.666, 0.6667, 0.0545], ["Si", 0.8331, 0.0001, 0.0547], ["Si", 0.6664, 0.1669, 0.0551], ["Si", 0.8332, 0.5003, 0.055], ["Si", 0.9996, 0.8333, 0.0548], ["Si", 0.9994, 0.3334, 0.0548], ["C", 0.1667, 0.5, 0.0686], ["C", 0.3333, 0.8333, 0.0686], ["C", 0.1667, 1.0, 0.0686], ["C", 0.3333, 0.3333, 0.0686], ["C", 0.5, 0.6667, 0.0686], ["C", 0.5, 0.1667, 0.0686], ["C", 0.6667, 0.5, 0.0686], ["C", 0.8333, 0.8333, 0.0686], ["C", 0.6667, 1.0, 0.0686], ["C", 0.8333, 0.3333, 0.0686], ["C", 0.0, 0.6667, 0.0686], ["C", 0.0, 0.1667, 0.0686], ["Si", 0.1667, 0.5, 0.11], ["Si", 0.3333, 0.8333, 0.11], ["Si", 0.1667, 1.0, 0.11], ["Si", 0.3333, 0.3333, 0.11], ["Si", 0.5, 0.6667, 0.11], ["Si", 0.5, 0.1667, 0.11], ["Si", 0.6667, 0.5, 0.11], ["Si", 0.8333, 0.8333, 0.11], ["Si", 0.6667, 1.0, 0.11], ["Si", 0.8333, 0.3333, 0.11], ["Si", 0.0, 0.6667, 0.11], ["Si", 0.0, 0.1667, 0.11], ["C", 0.1667, 0.6667, 0.1237], ["C", 0.3333, 0.0, 0.1237], ["C", 0.1667, 0.1667, 0.1237], ["C", 0.3333, 0.5, 0.1237], ["C", 0.5, 0.8333, 0.1237], ["C", 0.5, 0.3333, 0.1237], ["C", 0.6667, 0.6667, 0.1237], ["C", 0.8333, 0.0, 0.1237], ["C", 0.6667, 0.1667, 0.1237], ["C", 0.8333, 0.5, 0.1237], ["C", 0.0, 0.8333, 0.1237], ["C", 0.0, 0.3333, 0.1237], ["Si", 0.1667, 0.6667, 0.165], ["Si", 0.3333, 0.0, 0.165], ["Si", 0.1667, 0.1667, 0.165], ["Si", 0.3333, 0.5, 0.165], ["Si", 0.5, 0.8333, 0.165], ["Si", 0.5, 0.3333, 0.165], ["Si", 0.6667, 0.6667, 0.165], ["Si", 0.8333, 0.0, 0.165], ["Si", 0.6667, 0.1667, 0.165], ["Si", 0.8333, 0.5, 0.165], ["Si", 0.0, 0.8333, 0.165], ["Si", 0.0, 0.3333, 0.165], ["C", 1.0, 0.5, 0.1786], ["C", 0.1667, 0.8333, 0.1786], ["C", 0.0, 0.0, 0.1786], ["C", 0.1667, 0.3333, 0.1786], ["C", 0.3333, 0.6667, 0.1786], ["C", 0.3333, 0.1667, 0.1786], ["C", 0.5, 0.5, 0.1786], ["C", 0.6667, 0.8333, 0.1786], ["C", 0.5, 1.0, 0.1786], ["C", 0.6667, 0.3333, 0.1786], ["C", 0.8333, 0.6667, 0.1786], ["C", 0.8333, 0.1667, 0.1786], ["Si", 1.0, 0.5, 0.2199], ["Si", 0.1667, 0.8333, 0.2199], ["Si", 0.0, 0.0, 0.2199], ["Si", 0.1667, 0.3333, 0.2199], ["Si", 0.3333, 0.6667, 0.2199], ["Si", 0.3333, 0.1667, 0.2199], ["Si", 0.5, 0.5, 0.2199], ["Si", 0.6667, 0.8333, 0.2199], ["Si", 0.5, 1.0, 0.2199], ["Si", 0.6667, 0.3333, 0.2199], ["Si", 0.8333, 0.6667, 0.2199], ["Si", 0.8333, 0.1667, 0.2199], ["C", 0.1667, 0.6667, 0.2337], ["C", 0.3333, 0.0, 0.2337], ["C", 0.1667, 0.1667, 0.2337], ["C", 0.3333, 0.5, 0.2337], ["C", 0.5, 0.8333, 0.2337], ["C", 0.5, 0.3333, 0.2337], ["C", 0.6667, 0.6667, 0.2337], ["C", 0.8333, 0.0, 0.2337], ["C", 0.6667, 0.1667, 0.2337], ["C", 0.8333, 0.5, 0.2337], ["C", 0.0, 0.8333, 0.2337], ["C", 0.0, 0.3333, 0.2337], ["H", 0.1667, 0.6667, 0.2571], ["H", 0.3333, 0.0, 0.2571], ["H", 0.1667, 0.1667, 0.2571], ["H", 0.3333, 0.5, 0.2571], ["H", 0.5, 0.8333, 0.2571], ["H", 0.5, 0.3333, 0.2571], ["H", 0.6667, 0.6667, 0.2571], ["H", 0.8333, 0.0, 0.2571], ["H", 0.6667, 0.1667, 0.2571], ["H", 0.8333, 0.5, 0.2571], ["H", 0.0, 0.8333, 0.2571], ["H", 0.0, 0.3333, 0.2571], ["O", 0.8218, 0.4488, 0.8336], ["Nd", 0.8365, 0.4003, 0.6695], ["O", 0.0606, 0.7796, 0.7564], ["Sc", 0.6325, 0.966, 0.9329], ["O", 0.3332, 0.1592, 0.6364], ["O", 0.1108, 0.1277, 0.9089], ["O", 0.5348, 0.8423, 0.6876], ["Nd", 0.0045, 0.5843, 0.7922], ["O", 0.3489, 0.9094, 0.7235], ["Sc", 0.4976, 0.1397, 0.8778], ["O", 0.5068, 0.5066, 0.6344], ["O", 0.4562, 0.5084, 0.9011], ["O", 0.6947, 0.7055, 0.6919], ["O", 0.4869, 0.2971, 0.858], ["Sc", 0.658, 0.0142, 0.6607], ["O", 0.9981, 0.3268, 0.9156], ["O", 0.8329, 0.1698, 0.6346], ["O", 0.8208, 0.1649, 0.9633], ["Sc", 0.2823, 0.9161, 0.7646], ["Sc", 0.7153, 0.881, 0.7153], ["O", 0.4924, 0.514, 0.9623], ["O", 0.811, 0.9876, 0.9138], ["O", 0.5069, 0.7959, 0.9082], ["Nd", 0.3614, 0.6588, 0.724], ["O", 0.8506, 0.5407, 0.7092], ["O", 0.8461, 0.0054, 0.6829], ["Nd", 0.2691, 0.3001, 0.8764], ["O", 0.1641, 0.3281, 0.6346], ["O", 0.7484, 0.0908, 0.7425], ["Sc", 0.9791, 0.1511, 0.9374], ["O", 0.0194, 0.4953, 0.6343], ["O", 0.6954, 0.713, 0.8697], ["O", 0.8339, 0.8557, 0.7477], ["O", 0.0108, 0.0087, 0.9641], ["O", 0.2398, 0.5303, 0.8777], ["O", 0.4907, 0.065, 0.771], ["Sc", 0.055, 0.6882, 0.7166], ["Sc", 0.3389, 0.1618, 0.8209], ["Nd", 0.2951, 0.9024, 0.6691], ["O", 0.0578, 0.8416, 0.6897], ["O", 0.6694, 0.3331, 0.9638], ["Sc", 0.7266, 0.9536, 0.7751], ["O", 0.8886, 0.5087, 0.9082], ["Nd", 0.3152, 0.5304, 0.7932], ["O", 0.5045, 0.0081, 0.9641], ["O", 0.3635, 0.512, 0.6841], ["O", 0.0644, 0.4027, 0.8074], ["Nd", 0.6684, 0.6744, 0.9278], ["Sc", 0.9814, 0.8957, 0.7783], ["O", 0.6428, 0.1685, 0.912], ["Sc", 0.3654, 0.2797, 0.7581], ["Sc", 0.0704, 0.2115, 0.8166], ["O", 0.9959, 0.9995, 0.6352], ["Nd", 0.9293, 0.9551, 0.8741], ["O", 0.9247, 0.0335, 0.7953], ["O", 0.4699, 0.4987, 0.7542], ["O", 0.6589, 0.0103, 0.8099], ["O", 0.8212, 0.4044, 0.7651], ["Sc", 0.4955, 0.1682, 0.9434], ["O", 0.6683, 0.8437, 0.6341], ["O", 0.8355, 0.6703, 0.6358], ["Nd", 0.6799, 0.2391, 0.7995], ["O", 0.2227, 0.0593, 0.7818], ["Sc", 0.5457, 0.0998, 0.7278], ["O", 0.1496, 0.3169, 0.9646], ["Sc", 0.453, 0.8835, 0.818], ["O", 0.6394, 0.1608, 0.6868], ["O", 0.8311, 0.6632, 0.9636], ["O", 0.4571, 0.7058, 0.8307], ["O", 0.6516, 0.3376, 0.6356], ["O", 0.0198, 0.3307, 0.6863], ["Nd", 0.7133, 0.5816, 0.7466], ["O", 0.5628, 0.798, 0.7511], ["O", 0.4569, 0.2407, 0.7219], ["O", 0.3289, 0.6838, 0.9653], ["O", 0.4999, 0.9938, 0.6339], ["O", 0.4303, 0.0364, 0.8391], ["Sc", 0.9875, 0.6733, 0.9371], ["O", 0.1298, 0.5591, 0.7462], ["Sc", 0.5315, 0.6756, 0.6611], ["Sc", 0.1605, 0.0021, 0.9341], ["O", 0.3238, 0.1538, 0.9647], ["O", 0.51, 0.3207, 0.7944], ["O", 0.835, 0.6902, 0.7964], ["O", 0.0054, 0.8309, 0.9108], ["O", 0.1534, 0.8233, 0.6321], ["Sc", 0.8955, 0.824, 0.666], ["O", 0.6601, 0.838, 0.9636], ["O", 0.9955, 0.2085, 0.8564], ["O", 0.9927, 0.5051, 0.9636], ["O", 0.1506, 0.0798, 0.8432], ["O", 0.3471, 0.6649, 0.6347], ["Sc", 0.9927, 0.1678, 0.6584], ["O", 0.2776, 0.7666, 0.793], ["O", 0.1535, 0.8357, 0.9628], ["O", 0.2937, 0.3461, 0.823], ["Nd", 0.6657, 0.5353, 0.8359], ["Sc", 0.1896, 0.5053, 0.6611], ["Nd", 0.9931, 0.4196, 0.8681], ["O", 0.1848, 0.6558, 0.6879], ["Nd", 0.9889, 0.309, 0.7405], ["O", 0.1821, 0.3017, 0.761], ["Sc", 0.8375, 0.3435, 0.9353], ["Nd", 0.463, 0.3283, 0.6692], ["O", 0.3557, 0.0964, 0.9086], ["Sc", 0.4688, 0.6702, 0.874], ["Nd", 0.2695, 0.5144, 0.9331]]}, "structure_after_r2scan": {"lattice_angstrom": [[9.228, 5.328, 0.0], [-9.228, 5.328, 0.0], [0.0, 0.0, 45.794]], "sites_fractional": [["Si", 0.0042, 0.5006, 0.5993], ["Si", 0.1636, 0.8316, 0.598], ["Si", 0.0004, 0.9985, 0.5983], ["Si", 0.1682, 0.3321, 0.5983], ["Si", 0.3353, 0.6683, 0.5988], ["Si", 0.3325, 0.1639, 0.6002], ["Si", 0.502, 0.5015, 0.5976], ["Si", 0.6688, 0.8355, 0.5977], ["Si", 0.4994, 0.9989, 0.5988], ["Si", 0.6645, 0.3352, 0.6004], ["Si", 0.8345, 0.6664, 0.5992], ["Si", 0.8342, 0.1682, 0.598], ["C", 0.1682, 0.6663, 0.5849], ["C", 0.3336, 0.9997, 0.5853], ["C", 0.1677, 0.1655, 0.5854], ["C", 0.3337, 0.5003, 0.5851], ["C", 0.5009, 0.8338, 0.5847], ["C", 0.4988, 0.3323, 0.5855], ["C", 0.6686, 0.6681, 0.5847], ["C", 0.835, 0.002, 0.5847], ["C", 0.6665, 0.1683, 0.586], ["C", 0.8347, 0.4989, 0.5862], ["C", 0.9984, 0.8328, 0.5843], ["C", 0.0014, 0.3331, 0.585], ["Si", 0.1669, 0.6664, 0.5437], ["Si", 0.3335, 0.0002, 0.5439], ["Si", 0.1671, 0.1663, 0.5438], ["Si", 0.3331, 0.5, 0.5436], ["Si", 0.4997, 0.8331, 0.5435], ["Si", 0.4997, 0.3327, 0.5439], ["Si", 0.6672, 0.667, 0.5435], ["Si", 0.8337, 0.0003, 0.5434], ["Si", 0.6666, 0.1672, 0.544], ["Si", 0.8335, 0.4996, 0.5442], ["Si", 0.9994, 0.8332, 0.5434], ["Si", 0.0001, 0.3333, 0.5436], ["C", 0.1667, 0.5, 0.5298], ["C", 0.3333, 0.8333, 0.5298], ["C", 0.1667, 1.0, 0.5298], ["C", 0.3333, 0.3333, 0.5298], ["C", 0.5, 0.6667, 0.5298], ["C", 0.5, 0.1667, 0.5298], ["C", 0.6667, 0.5, 0.5298], ["C", 0.8333, 0.8333, 0.5298], ["C", 0.6667, 1.0, 0.5298], ["C", 0.8333, 0.3333, 0.5298], ["C", 0.0, 0.6667, 0.5298], ["C", 0.0, 0.1667, 0.5298], ["Si", 0.1667, 0.5, 0.4885], ["Si", 0.3333, 0.8333, 0.4885], ["Si", 0.1667, 1.0, 0.4885], ["Si", 0.3333, 0.3333, 0.4885], ["Si", 0.5, 0.6667, 0.4885], ["Si", 0.5, 0.1667, 0.4885], ["Si", 0.6667, 0.5, 0.4885], ["Si", 0.8333, 0.8333, 0.4885], ["Si", 0.6667, 1.0, 0.4885], ["Si", 0.8333, 0.3333, 0.4885], ["Si", 0.0, 0.6667, 0.4885], ["Si", 0.0, 0.1667, 0.4885], ["C", 0.1667, 0.6667, 0.4747], ["C", 0.3333, 0.0, 0.4747], ["C", 0.1667, 0.1667, 0.4747], ["C", 0.3333, 0.5, 0.4747], ["C", 0.5, 0.8333, 0.4747], ["C", 0.5, 0.3333, 0.4747], ["C", 0.6667, 0.6667, 0.4747], ["C", 0.8333, 0.0, 0.4747], ["C", 0.6667, 0.1667, 0.4747], ["C", 0.8333, 0.5, 0.4747], ["C", 0.0, 0.8333, 0.4747], ["C", 0.0, 0.3333, 0.4747], ["Si", 0.1667, 0.6667, 0.4335], ["Si", 0.3333, 0.0, 0.4335], ["Si", 0.1667, 0.1667, 0.4335], ["Si", 0.3333, 0.5, 0.4335], ["Si", 0.5, 0.8333, 0.4335], ["Si", 0.5, 0.3333, 0.4335], ["Si", 0.6667, 0.6667, 0.4335], ["Si", 0.8333, 0.0, 0.4335], ["Si", 0.6667, 0.1667, 0.4335], ["Si", 0.8333, 0.5, 0.4335], ["Si", 0.0, 0.8333, 0.4335], ["Si", 0.0, 0.3333, 0.4335], ["C", 1.0, 0.5, 0.4199], ["C", 0.1667, 0.8333, 0.4199], ["C", 0.0, 0.0, 0.4199], ["C", 0.1667, 0.3333, 0.4199], ["C", 0.3333, 0.6667, 0.4199], ["C", 0.3333, 0.1667, 0.4199], ["C", 0.5, 0.5, 0.4199], ["C", 0.6667, 0.8333, 0.4199], ["C", 0.5, 1.0, 0.4199], ["C", 0.6667, 0.3333, 0.4199], ["C", 0.8333, 0.6667, 0.4199], ["C", 0.8333, 0.1667, 0.4199], ["Si", 1.0, 0.5, 0.3785], ["Si", 0.1667, 0.8333, 0.3785], ["Si", 0.0, 0.0, 0.3785], ["Si", 0.1667, 0.3333, 0.3785], ["Si", 0.3333, 0.6667, 0.3785], ["Si", 0.3333, 0.1667, 0.3785], ["Si", 0.5, 0.5, 0.3785], ["Si", 0.6667, 0.8333, 0.3785], ["Si", 0.5, 1.0, 0.3785], ["Si", 0.6667, 0.3333, 0.3785], ["Si", 0.8333, 0.6667, 0.3785], ["Si", 0.8333, 0.1667, 0.3785], ["C", 0.1667, 0.6667, 0.3647], ["C", 0.3333, 0.0, 0.3647], ["C", 0.1667, 0.1667, 0.3647], ["C", 0.3333, 0.5, 0.3647], ["C", 0.5, 0.8333, 0.3647], ["C", 0.5, 0.3333, 0.3647], ["C", 0.6667, 0.6667, 0.3647], ["C", 0.8333, 0.0, 0.3647], ["C", 0.6667, 0.1667, 0.3647], ["C", 0.8333, 0.5, 0.3647], ["C", 0.0, 0.8333, 0.3647], ["C", 0.0, 0.3333, 0.3647], ["H", 0.1667, 0.6667, 0.3414], ["H", 0.3333, 0.0, 0.3414], ["H", 0.1667, 0.1667, 0.3414], ["H", 0.3333, 0.5, 0.3414], ["H", 0.5, 0.8333, 0.3414], ["H", 0.5, 0.3333, 0.3414], ["H", 0.6667, 0.6667, 0.3414], ["H", 0.8333, 0.0, 0.3414], ["H", 0.6667, 0.1667, 0.3414], ["H", 0.8333, 0.5, 0.3414], ["H", 0.0, 0.8333, 0.3414], ["H", 0.0, 0.3333, 0.3414], ["Si", 0.9986, 0.4999, 0.9998], ["Si", 0.1649, 0.8324, 0.9991], ["Si", 0.0009, 0.9994, 1.0], ["Si", 0.1636, 0.3296, 0.0001], ["Si", 0.3303, 0.6673, 0.9992], ["Si", 0.3307, 0.1648, 0.0007], ["Si", 0.4969, 0.5019, 0.998], ["Si", 0.6652, 0.8324, 0.9995], ["Si", 0.4989, 0.9976, 0.0002], ["Si", 0.6674, 0.3346, 0.0], ["Si", 0.832, 0.6655, 0.9996], ["Si", 0.83, 0.1649, 0.9997], ["C", 0.1643, 0.6667, 0.0133], ["C", 0.3321, 0.9979, 0.0134], ["C", 0.1659, 0.1654, 0.0143], ["C", 0.3306, 0.4992, 0.0129], ["C", 0.4991, 0.8323, 0.0134], ["C", 0.4991, 0.3345, 0.0124], ["C", 0.6655, 0.6658, 0.0128], ["C", 0.8329, 0.9996, 0.013], ["C", 0.665, 0.1662, 0.0136], ["C", 0.8324, 0.4999, 0.0136], ["C", 0.9986, 0.8321, 0.0133], ["C", 0.9972, 0.332, 0.0132], ["Si", 0.1661, 0.6667, 0.0546], ["Si", 0.3329, 0.9991, 0.0548], ["Si", 0.1666, 0.1664, 0.0551], ["Si", 0.333, 0.4998, 0.0544], ["Si", 0.4998, 0.833, 0.0547], ["Si", 0.4998, 0.3339, 0.0544], ["Si", 0.6663, 0.6663, 0.0545], ["Si", 0.8333, 0.9999, 0.0546], ["Si", 0.6665, 0.1666, 0.0549], ["Si", 0.8331, 0.5, 0.0549], ["Si", 0.9997, 0.8329, 0.0547], ["Si", 0.9994, 0.3331, 0.0547], ["C", 0.1667, 0.5, 0.0686], ["C", 0.3333, 0.8333, 0.0686], ["C", 0.1667, 1.0, 0.0686], ["C", 0.3333, 0.3333, 0.0686], ["C", 0.5, 0.6667, 0.0686], ["C", 0.5, 0.1667, 0.0686], ["C", 0.6667, 0.5, 0.0686], ["C", 0.8333, 0.8333, 0.0686], ["C", 0.6667, 1.0, 0.0686], ["C", 0.8333, 0.3333, 0.0686], ["C", 0.0, 0.6667, 0.0686], ["C", 0.0, 0.1667, 0.0686], ["Si", 0.1667, 0.5, 0.11], ["Si", 0.3333, 0.8333, 0.11], ["Si", 0.1667, 1.0, 0.11], ["Si", 0.3333, 0.3333, 0.11], ["Si", 0.5, 0.6667, 0.11], ["Si", 0.5, 0.1667, 0.11], ["Si", 0.6667, 0.5, 0.11], ["Si", 0.8333, 0.8333, 0.11], ["Si", 0.6667, 1.0, 0.11], ["Si", 0.8333, 0.3333, 0.11], ["Si", 0.0, 0.6667, 0.11], ["Si", 0.0, 0.1667, 0.11], ["C", 0.1667, 0.6667, 0.1237], ["C", 0.3333, 0.0, 0.1237], ["C", 0.1667, 0.1667, 0.1237], ["C", 0.3333, 0.5, 0.1237], ["C", 0.5, 0.8333, 0.1237], ["C", 0.5, 0.3333, 0.1237], ["C", 0.6667, 0.6667, 0.1237], ["C", 0.8333, 0.0, 0.1237], ["C", 0.6667, 0.1667, 0.1237], ["C", 0.8333, 0.5, 0.1237], ["C", 0.0, 0.8333, 0.1237], ["C", 0.0, 0.3333, 0.1237], ["Si", 0.1667, 0.6667, 0.165], ["Si", 0.3333, 0.0, 0.165], ["Si", 0.1667, 0.1667, 0.165], ["Si", 0.3333, 0.5, 0.165], ["Si", 0.5, 0.8333, 0.165], ["Si", 0.5, 0.3333, 0.165], ["Si", 0.6667, 0.6667, 0.165], ["Si", 0.8333, 0.0, 0.165], ["Si", 0.6667, 0.1667, 0.165], ["Si", 0.8333, 0.5, 0.165], ["Si", 0.0, 0.8333, 0.165], ["Si", 0.0, 0.3333, 0.165], ["C", 1.0, 0.5, 0.1786], ["C", 0.1667, 0.8333, 0.1786], ["C", 0.0, 0.0, 0.1786], ["C", 0.1667, 0.3333, 0.1786], ["C", 0.3333, 0.6667, 0.1786], ["C", 0.3333, 0.1667, 0.1786], ["C", 0.5, 0.5, 0.1786], ["C", 0.6667, 0.8333, 0.1786], ["C", 0.5, 1.0, 0.1786], ["C", 0.6667, 0.3333, 0.1786], ["C", 0.8333, 0.6667, 0.1786], ["C", 0.8333, 0.1667, 0.1786], ["Si", 1.0, 0.5, 0.2199], ["Si", 0.1667, 0.8333, 0.2199], ["Si", 0.0, 0.0, 0.2199], ["Si", 0.1667, 0.3333, 0.2199], ["Si", 0.3333, 0.6667, 0.2199], ["Si", 0.3333, 0.1667, 0.2199], ["Si", 0.5, 0.5, 0.2199], ["Si", 0.6667, 0.8333, 0.2199], ["Si", 0.5, 1.0, 0.2199], ["Si", 0.6667, 0.3333, 0.2199], ["Si", 0.8333, 0.6667, 0.2199], ["Si", 0.8333, 0.1667, 0.2199], ["C", 0.1667, 0.6667, 0.2337], ["C", 0.3333, 0.0, 0.2337], ["C", 0.1667, 0.1667, 0.2337], ["C", 0.3333, 0.5, 0.2337], ["C", 0.5, 0.8333, 0.2337], ["C", 0.5, 0.3333, 0.2337], ["C", 0.6667, 0.6667, 0.2337], ["C", 0.8333, 0.0, 0.2337], ["C", 0.6667, 0.1667, 0.2337], ["C", 0.8333, 0.5, 0.2337], ["C", 0.0, 0.8333, 0.2337], ["C", 0.0, 0.3333, 0.2337], ["H", 0.1667, 0.6667, 0.2571], ["H", 0.3333, 0.0, 0.2571], ["H", 0.1667, 0.1667, 0.2571], ["H", 0.3333, 0.5, 0.2571], ["H", 0.5, 0.8333, 0.2571], ["H", 0.5, 0.3333, 0.2571], ["H", 0.6667, 0.6667, 0.2571], ["H", 0.8333, 0.0, 0.2571], ["H", 0.6667, 0.1667, 0.2571], ["H", 0.8333, 0.5, 0.2571], ["H", 0.0, 0.8333, 0.2571], ["H", 0.0, 0.3333, 0.2571], ["O", 0.8422, 0.426, 0.8323], ["Nd", 0.836, 0.3914, 0.6702], ["O", 0.0737, 0.7657, 0.7567], ["Sc", 0.6337, 0.9559, 0.9331], ["O", 0.3332, 0.1628, 0.6364], ["O", 0.1195, 0.1302, 0.9098], ["O", 0.5341, 0.835, 0.6865], ["Nd", 0.0299, 0.5792, 0.7934], ["O", 0.348, 0.9273, 0.7214], ["Sc", 0.5056, 0.1333, 0.8784], ["O", 0.5069, 0.5094, 0.6334], ["O", 0.4709, 0.4866, 0.9018], ["O", 0.6986, 0.701, 0.6884], ["O", 0.4982, 0.2846, 0.8549], ["Sc", 0.6638, 0.0109, 0.6614], ["O", 0.0023, 0.3222, 0.9154], ["O", 0.8364, 0.1683, 0.6351], ["O", 0.8234, 0.161, 0.9631], ["Sc", 0.2926, 0.9131, 0.7652], ["Sc", 0.7236, 0.8598, 0.7145], ["O", 0.4944, 0.5133, 0.9622], ["O", 0.8141, 0.9804, 0.9139], ["O", 0.5179, 0.7733, 0.9088], ["Nd", 0.3785, 0.6504, 0.7243], ["O", 0.8544, 0.5386, 0.7086], ["O", 0.8512, 0.0046, 0.6842], ["Nd", 0.2808, 0.2825, 0.8759], ["O", 0.1642, 0.3279, 0.6347], ["O", 0.7914, 0.1317, 0.7559], ["Sc", 0.9819, 0.1479, 0.9376], ["O", 0.0178, 0.4943, 0.6352], ["O", 0.7103, 0.6999, 0.8708], ["O", 0.8281, 0.8282, 0.7495], ["O", 0.0139, 0.0072, 0.9642], ["O", 0.2541, 0.5026, 0.8779], ["O", 0.4841, 0.1089, 0.7673], ["Sc", 0.0547, 0.6966, 0.715], ["Sc", 0.3285, 0.1228, 0.8236], ["Nd", 0.3025, 0.8755, 0.668], ["O", 0.0652, 0.8438, 0.6886], ["O", 0.6719, 0.3309, 0.9636], ["Sc", 0.7354, 0.95, 0.7766], ["O", 0.8961, 0.5065, 0.9077], ["Nd", 0.3223, 0.5141, 0.7946], ["O", 0.5058, 0.0041, 0.9638], ["O", 0.3663, 0.5065, 0.6836], ["O", 0.0816, 0.3947, 0.8105], ["Nd", 0.6768, 0.6739, 0.9286], ["Sc", 0.9825, 0.8739, 0.7799], ["O", 0.6458, 0.1586, 0.9125], ["Sc", 0.3864, 0.2893, 0.7594], ["Sc", 0.0778, 0.1973, 0.8148], ["O", 0.9952, 0.9996, 0.6346], ["Nd", 0.9388, 0.9454, 0.8761], ["O", 0.9206, 0.0005, 0.8002], ["O", 0.4694, 0.5071, 0.7544], ["O", 0.6426, 0.0007, 0.808], ["O", 0.8594, 0.4213, 0.7631], ["Sc", 0.501, 0.1672, 0.9433], ["O", 0.6709, 0.8441, 0.6337], ["O", 0.8343, 0.6674, 0.6348], ["Nd", 0.7026, 0.2384, 0.7938], ["O", 0.2119, 0.0257, 0.7861], ["Sc", 0.5326, 0.1166, 0.7248], ["O", 0.1529, 0.3154, 0.9645], ["Sc", 0.4549, 0.8604, 0.8234], ["O", 0.6577, 0.1607, 0.6883], ["O", 0.8339, 0.661, 0.9633], ["O", 0.4671, 0.6821, 0.8314], ["O", 0.6553, 0.3401, 0.6366], ["O", 0.0223, 0.3286, 0.6869], ["Nd", 0.7242, 0.5539, 0.7521], ["O", 0.5766, 0.8288, 0.747], ["O", 0.4734, 0.2708, 0.7193], ["O", 0.3245, 0.6716, 0.964], ["O", 0.5024, 0.9937, 0.6349], ["O", 0.4197, 0.0045, 0.8441], ["Sc", 0.9935, 0.6695, 0.9374], ["O", 0.1799, 0.5462, 0.7546], ["Sc", 0.5342, 0.6757, 0.6599], ["Sc", 0.1662, 0.0028, 0.9351], ["O", 0.3289, 0.153, 0.9647], ["O", 0.5766, 0.3763, 0.7902], ["O", 0.8565, 0.6713, 0.7979], ["O", 0.0086, 0.8301, 0.9116], ["O", 0.151, 0.8262, 0.6328], ["Sc", 0.903, 0.8215, 0.6636], ["O", 0.6645, 0.8339, 0.9637], ["O", 0.0152, 0.1939, 0.8562], ["O", 0.9898, 0.5013, 0.9637], ["O", 0.164, 0.053, 0.848], ["O", 0.342, 0.6683, 0.6354], ["Sc", 0.9964, 0.1647, 0.6587], ["O", 0.2952, 0.7715, 0.7951], ["O", 0.1565, 0.834, 0.9628], ["O", 0.2996, 0.3104, 0.8195], ["Nd", 0.691, 0.5164, 0.8359], ["Sc", 0.1889, 0.5004, 0.6618], ["Nd", 0.0103, 0.3987, 0.868], ["O", 0.1889, 0.6465, 0.6913], ["Nd", 0.0131, 0.3141, 0.7402], ["O", 0.1846, 0.2727, 0.7626], ["Sc", 0.8428, 0.3423, 0.935], ["Nd", 0.4619, 0.3363, 0.6675], ["O", 0.3629, 0.1039, 0.9082], ["Sc", 0.4878, 0.6475, 0.8747], ["Nd", 0.2889, 0.5013, 0.9333]]}, "definitions": "The barrier for holes is the channel's valence edge less the insulator's, and that for electrons is the insulator's conduction edge less the channel's. By our own rule, the glass's valence edge passes over one filled level for every 20 anions, which in oxides usually puts it 0.2 to 0.7 eV under the highest, and with nitrogen can put it further. Its conduction edge passes over up to as many empty levels that are spread over fewer than ten atoms.", "run_times": ["r²SCAN and HSE06 on the channel's crystal in our DFT code (8 atoms): 8 s on 16 vCPUs (Intel Xeon).", "melt, quench and vibrations of the glass with PET-MAD, 6 runs (100 atoms): 1,866 to 2,410 s each on 4 vCPUs (AMD EPYC).", "r²SCAN relaxation of the glass in our DFT code, 6 runs (100 atoms): 158 to 537 s each on 16 vCPUs (AMD EPYC).", "levels of the glass in our DFT code, once with HSE06 and twice with dielectric-dependent PBE0, 6 runs (100 atoms): 248 to 1,832 s each on 16 vCPUs (AMD EPYC, Intel Xeon).", "melt and quench of the insulator on the channel with PET-MAD, 10 runs (275 atoms): 833 to 2,153 s each on 16 vCPUs (AMD EPYC, Intel Xeon).", "r²SCAN relaxation of the stack in our DFT code, 10 runs (371 atoms): 246 to 1,046 s each on 16 vCPUs (AMD EPYC, Intel Xeon)."]}